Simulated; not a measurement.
{"formula": "FrHgF4", "space_group": "C2/c", "property": "refractive index and optical absorption", "method": {"name": "r²SCAN by independent particles, moved to HSE06's gap, without excitons, local fields, phonons or spin–orbit coupling", "program": "dft", "known_error": "We have no test on magnets, and in our tests on 54 other crystals with direct gaps over 1.2 eV, it missed the refractive index measured below the gap by 3% on average."}, "notes": ["The onsets share the error of HSE06's gap. We have no test on such magnets, and in our tests on 44 magnetic insulators of 3d metals HSE06 missed the measured gap by 0.7 eV on average.", "The remaining notes are on the crystal's structure and ground state.", "Nearly all the compounds of Fr from which the hull is built are copies of like elements' compounds, so a missing competing phase is likelier than usual.", "r²SCAN can choose the wrong magnetic order, or give one to a crystal that really has none."], "caution": "Some of these results are doubtful; see the notes after them.", "values": {"refractive_index_at_long_wavelengths": 1.78, "electronic_permittivity": 3.16, "refractive_index_at_589_nm": 2.1, "refractive_index_at_589_nm_by_polarisation": {"at 3° from c": 1.84, "along b": 1.84, "nearly perpendicular to the bc plane": 2.54}, "birefringence_at_long_wavelengths": 0.162, "birefringence_at_589_nm": 0.703, "abbe_number": null, "onset_of_direct_absorption_at_1_per_μm_eV": 2.12, "onset_above_band_gap_eV": 0.02, "onset_of_direct_absorption_at_10_per_μm_eV": 2.28, "direct_absorption_at_589_nm_per_μm": 0, "efficiency_of_an_ideal_solar_cell_0.5_μm_thick_by_direct_absorption_percent": 11.6}, "structure": {"cell": {"a": 14.387, "b": 6.296, "c": 6.008, "beta": 113.63}, "sites": [["Fr", "4e", 0, 0.2278, 0.25], ["Hg", "4c", 0.25, 0.25, 0], ["F", "8f", 0.1032, 0.3416, 0.8135], ["F", "8f", 0.1963, -0.0405, 0.689]], "relaxed_in": "r²SCAN", "starting_structure": "a guess, made by putting other elements into another crystal's structure, with its cell estimated from like compounds, by learned potentials and a fit to DFT's volumes"}, "ground_state": {"method": "r²SCAN", "program": "dft", "energy_above_hull_meV_per_atom": 0, "magnetic_order": "antiferromagnetic"}, "notes_on_the_results": {"notes": ["Every transition is moved up by 1.26 eV, which makes the least direct gap 2.12 eV, as in HSE06. That is also its band gap, to within 0.02 eV.", "The transition across r²SCAN's least direct gap is weak: its Kane energy 2|p|²/m is 0.03 eV, as a mean over polarisations. No transition at that point up to 3.0 eV higher has a mean Kane energy of 1 eV.", "Some polarisation reaches 1 per μm at 2.12 eV, and at 2.29 eV all of them do, a spread of 0.16 eV. The first polarisation lies perpendicular to the bc plane and the last along b, 90° apart.", "Up to 9 eV, the mean ε₂, smoothed by 0.1 eV, has peaks of 1.7 at 2.3 eV, 2.6 at 3.4 eV, 2.6 at 4.5 eV and 3.8 at 4.9 eV.", "The mean index doesn't rise from 656 nm to 486, where it is 1.92 and 1.69, so it has no Abbe number.", "Sunlight (AM1.5G) offers 12.4 mA/cm² above the band gap of 2.10 eV, of which a film 500 nm thick on a mirror, with no reflection at its front, absorbs 7.1. With only the radiative loss of a perfect absorber with that gap, a film's efficiency would be 11.6%. That is as uncertain as the absorption near the edge.", "The shift exceeds the gap that it corrects, so the strength of the absorption near the edge is uncertain. Where that absorption is strong, the index is uncertain too, even at long wavelengths. In a magnet one shift for all transitions is crude, and those within an ion's own shell, which colour many such crystals, are missing. If p, d or f levels of Hg form a band edge, spin–orbit coupling mixes them, which can brighten a weak or forbidden transition, though not one that parity forbids, and can shrink the spread between polarisations.", "The remaining notes are on the crystal's structure and ground state.", "The crystal's relaxation moved far from the starting structure.", "At its size, the gap in r²SCAN is typically 20 to 40% too narrow, by our tests, and can be under half the real one."]}, "run_times": {"this_property": ["HSE06 single point with band energies (24 atoms, 8 k-points, bands at 4 k-points, spin-polarised): 92 s on 32 vCPUs (Intel Xeon).", "r²SCAN single point with independent-particle optics, 2 runs (24 atoms, 72 k-points, spin-polarised): 40 s (1 k-point for the optics, 34 empty bands) and 13 min (95 empty bands, k·p interpolation between the k-points) on 16 vCPUs (AMD EPYC).", "Together these used 4.5 vCPU-hours."]}}